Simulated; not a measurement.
{"formula": "CaSi2", "space_group": "R-3m", "property": "shifts of the vibrations at Γ with pressure", "method": {"name": "harmonic modes at Γ, from force constants by perturbation theory in r²SCAN, in cells with 2% less and more volume, with the shape and atoms relaxed", "program": "The DFT code, with our own scripts for the modes and their slopes", "known_error": "In our only test on a metal, Sb, the slope was nearly twice the measured one, while in 14 insulators without moments, half of 62 measured slopes, all under 10 cm⁻¹ per GPa, were met within 0.4."}, "notes": ["A Grüneisen parameter is −d ln ν/d ln V, and a slope is that times the frequency over the bulk modulus, both at zero pressure and 0 K.", "In our tests, two codes' Grüneisen parameters differed by up to 0.15 for lines above 170 cm⁻¹, and mostly by up to 0.4 for those from 90 to 150, and none under 90 was compared. For a line near 90 cm⁻¹ that pressure softens fast, they were −5.9 and −4.4.", "In our tests on 20 non-magnetic metals in r²SCAN, 1.5 times the k-points along each axis changed the highest line's Grüneisen parameter by 3% or less in 18, and by 10 and 14% in the other two.", "The k-points can move a metal's low modes far: in our tests a denser mesh raised one by half in one metal, and made a large imaginary one real in another."], "caution": "Some of these results are doubtful; see the notes after them.", "structure": {"cell": {"a": 3.867, "c": 30.38}, "sites": [["Ca", "6c", 0, 0, 0.0802], ["Si", "6c", 0, 0, 0.1824], ["Si", "6c", 0, 0, 0.3468]], "relaxed_in": "r²SCAN", "starting_structure": "a calculated one from the Materials Project"}, "values": {"highest_mode_slope_cm-1_per_GPa": 8.4, "highest_mode_gruneisen_parameter": 1.2, "least_gruneisen_parameter_of_modes_from_50_cm-1": 0.05, "modes": [{"frequency_cm-1": 120, "symmetry": "Eu", "allowed_in": "infrared", "gruneisen_parameter": 1.6, "slope_cm-1_per_GPa": 2.9, "kinetic_energy_and_motion": "Si 98%"}, {"frequency_cm-1": 135, "symmetry": "Eg", "allowed_in": "Raman", "gruneisen_parameter": 2.1, "slope_cm-1_per_GPa": 4.4, "kinetic_energy_and_motion": "Ca 99%"}, {"frequency_cm-1": 180, "symmetry": "A2u", "allowed_in": "infrared", "gruneisen_parameter": 1.47, "slope_cm-1_per_GPa": 4.1, "kinetic_energy_and_motion": "Si 97%"}, {"frequency_cm-1": 183, "symmetry": "Eu", "allowed_in": "infrared", "gruneisen_parameter": 2.08, "slope_cm-1_per_GPa": 5.9, "kinetic_energy_and_motion": "Ca 57%, Si 43%"}, {"frequency_cm-1": 201, "symmetry": "A1g", "allowed_in": "Raman", "gruneisen_parameter": 1.09, "slope_cm-1_per_GPa": 3.4, "kinetic_energy_and_motion": "Ca 91%"}, {"frequency_cm-1": 254, "symmetry": "A2u", "allowed_in": "infrared", "gruneisen_parameter": 1.96, "slope_cm-1_per_GPa": 7.7, "kinetic_energy_and_motion": "Ca 56%, Si 44%"}, {"frequency_cm-1": 324, "symmetry": "A1g", "allowed_in": "Raman", "gruneisen_parameter": 0.05, "slope_cm-1_per_GPa": 0.3, "kinetic_energy_and_motion": "Si 91%"}, {"frequency_cm-1": 380, "symmetry": "A1g", "allowed_in": "Raman", "gruneisen_parameter": 0.63, "slope_cm-1_per_GPa": 3.7, "kinetic_energy_and_motion": "Si 100%"}, {"frequency_cm-1": 418, "symmetry": "Eg", "allowed_in": "Raman", "gruneisen_parameter": 0.84, "slope_cm-1_per_GPa": 5.4, "kinetic_energy_and_motion": "Si 100%; stretches Si–Si"}, {"frequency_cm-1": 452, "symmetry": "Eg", "allowed_in": "Raman", "gruneisen_parameter": 1.2, "slope_cm-1_per_GPa": 8.4, "kinetic_energy_and_motion": "Si 99%; stretches Si–Si"}], "bulk_modulus_GPa": 65, "percent_change_of_axes_for_1_percent_of_volume": {"a": 0.26, "c": 0.48}}, "measured": ["The measured highest Raman-active phonon that isn't an LO mode is about 415 cm⁻¹, by Raman spectroscopy, on a powder (Kozma et al., Small, 2024).", "A measured frequency includes anharmonicity, which a harmonic one leaves out, and a mode that the measurement doesn't see can lie higher."], "ground_state": {"method": "r²SCAN", "program": "dft", "energy_above_hull_meV_per_atom": 0, "magnetic_order": "none"}, "notes_on_the_results": {"notes": ["If it's really a metal, free electrons largely hide the infrared lines.", "A separate calculation of its harmonic spectrum, by frozen waves, found no imaginary mode at its own wavevectors."]}, "run_times": {"this_property": ["r²SCAN relaxation in a fixed cell, 5 runs (6 atoms, 784 k-points): from 3 s (3 steps) to 8 s (4 steps) on 16 vCPUs, summing to 31 s.", "r²SCAN DFPT Γ-point phonons with their ground state, 3 runs (6 atoms, 784 k-points): 3.9 to 5.0 min each on 16 vCPUs (Intel Xeon), summing to 13 min.", "Together these used 3.7 vCPU-hours."]}}